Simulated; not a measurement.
{"step": "NH3* + I* → NH2* + HI*", "face": "CoSi₂(110)", "about": "Part of a network of reactions for the thermal atomic layer deposition of CoSi2 on itself. The slab was cut from the crystal at rev-vdW-DF2's lattice (a = 5.349 Å), and is 7.6 Å thick, with its lowest 60% of atoms held and Co and Si outermost. In rev-vdW-DF2 its surface energy is 16% above that of the lowest face that was tried, (111), at chemical potentials midway between those of the film's equilibria with its two neighbouring solids. In rev-vdW-DF2's tests of this slab with Cl, CO and an adatom, a finer k-mesh than the energies' moved an energy of adsorption by up to 0.03 eV (1.8%), a wider cell (where the site was the same) by 0.02 eV (1.3%), and more held layers by 0.03 eV (1.8%), where the percentages are of those energies' mean size.", "method": "Plane-wave PAW DFT in our DFT code. rev-vdW-DF2 made the structures and vibrations, from starts that learned potentials proposed, and r²SCAN+rVV10, optB88-vdW and RPBE are single points on those structures. optB88-vdW is close kin to rev-vdW-DF2, so their agreement shows little, and RPBE has no dispersion, so it binds large fragments too weakly. A star marks what is adsorbed. Each fragment is alone in its cell on a clean face, where a film that grows is crowded and rough. Energies are electronic, with no zero-point energy unless they say so. The slab is Co30Si60, with its lowest 54 atoms held, in a cell of 1.21 nm² by 25 Å, with a dipole correction. Its k-mesh is 2×2 shifted for structures and 3×3 shifted for energies, which are extrapolated from a Gaussian smearing of 0.2 eV. Each energy had a search for lower electronic states. rev-vdW-DF2's also tested for a magnet, and the other methods have spin only where it found one. Wavenumbers are with the slab held still, so by the reduced mass the stretch of a bond to one of its atoms is too low, by up to about half where that atom is much the lighter. Reactants and products are each at their lowest found, and apart, from runs that aren't among those timed here. Atoms count as bonded within 1.22 times the sum of their covalent radii plus 0.1 Å, and hollows of different stacking aren't told apart.", "search": "The learned potential PET-MAD began 18 scans and 40 guesses with the bonds half made, and refined the lowest, which it also tried at 24 other places. Another learned potential climbed from 32 copies of the lowest tops. DFT tried 3 of the lowest paths, and a lower one may exist. Moves between sites and conformers are taken to be faster than the step. One calculator jumped between all these structures, which is the likely cause of any warning on its trajectory's energy.", "known_errors": ["Against 15 barriers of small molecules on Ru, Rh, Ir and NiAl, derived from measurements (three are those of functionals that match molecular beams, one of them RPBE), the mean absolute error was 0.41 eV (46% of the mean size) in rev-vdW-DF2, 0.50 (55%) in r²SCAN+rVV10, 0.35 (39%) in optB88-vdW and 0.16 (18%) in RPBE. On average rev-vdW-DF2 put the 7 from the gas 0.56 eV (77%) too low, the 5 splittings on the surface 0.29 eV (31%) too low and the 3 recombinations 0.28 eV (22%) too high. In rev-vdW-DF2, 29 differences between them of over 0.2 eV (0.87 on average) were 58% off, and 86% had the right sign. So rev-vdW-DF2 missed our pass mark (0.2 eV and 25%, with differences under 50% off and 85% right in sign). RPBE met it. Trends between faces are barely tested. No measured case had a halogen, a precursor or a large ligand, or was on Mo or a silicide.", "A random 162 steps were searched again on PET-MAD alone, about three times as hard and from another seed. In rev-vdW-DF2 its top was over 0.1 eV lower (about 14% of a typical barrier) in 24, and that much higher in 11. Only 10 of the lower ones were converged saddles that lead to the products, and those were at most 0.5 eV lower.", "As a test of the program alone, VASP made r²SCAN+rVV10 single points on the same structures for 1099 steps of smaller fragments without spin. Its barriers differed from our DFT code's by a mean 0.004 eV (0.6% of their mean size), and by at most 0.03."], "outcome": "The top is a saddle that was converged on DFT's forces, with a negative curvature along its mode. DFT relaxations from its two sides gave the structures before and after it. Those could stop at 0.05 eV/Å, so either may be a shelf and no true minimum.", "top_above_the_reactants_eV": {"rev-vdW-DF2": 1.43, "r²SCAN+rVV10": 1.6, "optB88-vdW": 1.38, "RPBE": 1.48, "range": "0.22 eV, 15% of their mean size (0.22 eV without RPBE)"}, "reaction_energy_eV": {"rev-vdW-DF2": 0.97, "r²SCAN+rVV10": 1.09, "optB88-vdW": 0.93, "RPBE": 0.99, "range": "0.16 eV, 16% of their mean size (0.16 eV without RPBE)", "signs": "agree"}, "rates": {"about": "By transition-state theory, at kT/h over the highest in free energy of the top and the two sides, with no tunnelling, diffusion or count of equivalent paths. Where two fragments meet, a constant is per site, and is to be multiplied by both coverages. The adsorbate's atoms vibrate harmonically on a rigid slab, with imaginary modes and those under 50 cm⁻¹ raised to that, which understates the entropy of what is loosely bound.", "°C": [200, 300, 400], "forward": {"rev-vdW-DF2_zero_point_change_to_the_top_eV": -0.19, "rev-vdW-DF2_prefactor_over_the_top_at_300_°C_per_s": "1.1e+12", "log10_rate_constant_per_s": {"rev-vdW-DF2": [-1.3, 1.1, 2.8], "r²SCAN+rVV10": [-3.0, -0.4, 1.5], "optB88-vdW": [-0.7, 1.5, 3.1], "RPBE": [-1.7, 0.7, 2.4], "range": [2.3, 1.9, 1.6], "range_without_RPBE": [2.3, 1.9, 1.6]}}, "backward": {"rev-vdW-DF2_zero_point_change_to_the_top_eV": -0.03, "rev-vdW-DF2_prefactor_over_the_top_at_300_°C_per_s": "2.2e+12", "log10_rate_constant_per_s": {"rev-vdW-DF2": [7.7, 8.5, 9.1], "r²SCAN+rVV10": [7.3, 8.2, 8.8], "optB88-vdW": [7.9, 8.7, 9.2], "RPBE": [7.5, 8.4, 9.0], "range": [0.6, 0.5, 0.4], "range_without_RPBE": [0.6, 0.5, 0.4]}}}, "in_rev-vdW-DF2": {"apart": {"NH3*": "N to 1 Co", "I*": "I to 1 Co and 1 Si", "HI*": "I to 1 Co", "NH2*": "N to 2 Si"}, "along_the_path": {"before": {"eV_against_the_top_on_the_structures_mesh": -1.16, "parting_N1–H4_Å": 1.05, "forming_H4–I5_Å": 2.53, "bonded": "N to 1 Si; I to 1 Co"}, "top": {"eV_against_the_top_on_the_structures_mesh": 0.0, "parting_N1–H4_Å": 2.17, "forming_H4–I5_Å": 1.66, "bonded": "N to 1 Si; I to 1 Co"}, "after": {"eV_against_the_top_on_the_structures_mesh": -0.4, "parting_N1–H4_Å": 3.24, "forming_H4–I5_Å": 1.67, "bonded": "N to 2 Si; I to 1 Co"}}, "at_the_top": {"bonds_to_the_slab_Å": {"N1–Si(s)": [1.83], "I5–Co(s)": [2.65]}, "own_bonds_Å": {"N1–H2": 1.03, "N1–H3": 1.03, "H4–I5": 1.66}, "bader_charge_e": -0.58, "bader_charges_e": {"N1": -1.42, "H2": 0.37, "H3": 0.36, "H4": -0.01, "I5": 0.1}, "work_function_eV": {"clean": 5.09, "with_it": 4.42}, "d_band_centre_of_the_bonded_atoms_when_clean_eV": -1.17, "largest_move_of_a_slab_atom_Å": 0.28, "wavenumbers_cm-1": "93i 41 81 98 134 255 339 443 520 717 838 1486 1913 3312 3408", "structure_Å": "N1 0.00 0.00 1.57; H2 0.39 -0.87 1.95; H3 -0.62 0.40 2.29; H4 1.21 1.43 2.67; I5 2.27 2.71 2.75; Si(s) -0.86 -0.25 -0.02; Co(s) 2.44 2.86 0.10"}}, "run_times": ["a search for a fragment's poses with the learned potential PET-MAD (94 atoms): 171 s on 16 vCPUs (AMD EPYC).", "a search for a step's saddles with the learned potential PET-MAD (95 atoms): 3,722 s on 16 vCPUs (Intel Xeon).", "rev-vdW-DF2 search for a saddle and its ends in our DFT code, with the learned potential PET-MAD choosing the steps, 2 runs (95 atoms): 932 to 989 s each on 16 vCPUs (Intel Xeon).", "rev-vdW-DF2 relaxation of a slab in our DFT code (90 atoms): 25 s on 16 vCPUs (AMD EPYC).", "rev-vdW-DF2 single point on a slab in our DFT code, with a search for lower electronic states, 3 runs (90 to 95 atoms): 59 to 470 s each on 16 vCPUs (AMD EPYC, Intel Xeon).", "r²SCAN+rVV10 single point on a slab in our DFT code, with a search for lower electronic states, 2 runs (90 to 95 atoms): 132 to 154 s each on 16 vCPUs (AMD EPYC).", "optB88-vdW single point on a slab in our DFT code, with a search for lower electronic states, 2 runs (90 to 95 atoms): 44 to 154 s each on 16 vCPUs (AMD EPYC, Intel Xeon).", "RPBE single point on a slab in our DFT code, with a search for lower electronic states, 2 runs (90 to 95 atoms): 38 to 53 s each on 16 vCPUs (AMD EPYC).", "searches for saddles and their ends with a learned potential, and not DFT (95 atoms): 27 s on one shared H100.", "rev-vdW-DF2 force constants of an adsorbate by finite differences in our DFT code (95 atoms): 444 s on 16 vCPUs (AMD EPYC)."]}